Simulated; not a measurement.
{"formula": "Cu2WO4", "space_group": "P-1", "property": "point defect", "of": {"defect": "Nb on W's site", "site": ["W", "2i", 0.3475, 0.638, 0.7747]}, "method": {"name": "HSE06 supercell at one k-point, with the atoms held where r²SCAN left them after a search in PBEsol, and corrected for its size", "program": "VASP 6.6.1, with our DFT code for the band gap and the permittivities, and pydefect 0.10.1 for the correction", "known_error": "Only two deep acceptors' levels were checked, which were 0.06 and 0.13 eV deeper than measured; it binds localised holes less deeply than our study in r²SCAN, by up to 2 eV in the widest gaps."}, "notes": ["Where Nb has a partly filled d or f shell, its levels are less sure, since its structures and spins are r²SCAN's, and a hybrid too can misplace such a shell.", "Only the nearest neighbours are listed, so longer bonds may be left out.", "The remaining notes are on the crystal's structure and ground state.", "r²SCAN binds monovalent Cu in oxides too weakly against divalent Cu and the metal, by about 0.1 eV for each Cu atom in our test against measurement. So it makes Cu₂O unstable against CuO and Cu, though the real one is stable.", "r²SCAN puts Cu's and Ag's filled d levels too high, so such a compound's gap is typically 0.8 to 1.5 eV too narrow, and can close."], "caution": "The crystal's structure or ground state is in some doubt; see the notes after the results.", "structure": {"cell": {"a": 5.861, "b": 7.89, "c": 8.142, "alpha": 110.19, "beta": 95.1, "gamma": 93}, "sites": [["Cu", "1a", 0, 0, 0], ["Cu", "1b", 0, 0, 0.5], ["Cu", "2i", 0.1283, 0.3617, 0.0481], ["Cu", "2i", 0.143, 0.2423, 0.3368], ["Cu", "2i", 0.2193, 0.7041, 0.4013], ["W", "2i", 0.3475, 0.638, 0.7747], ["W", "2i", 0.4913, 0.072, 0.8201], ["O", "2i", 0.1341, 0.6645, 0.6025], ["O", "2i", 0.1389, 0.5415, 0.8754], ["O", "2i", 0.2493, 0.0652, 0.6696], ["O", "2i", 0.2801, 0.8215, 0.2472], ["O", "2i", 0.2921, 0.9226, 0.9488], ["O", "2i", 0.4196, 0.2871, 0.0086], ["O", "2i", 0.4342, 0.1735, 0.2867], ["O", "2i", 0.489, 0.4536, 0.658]], "relaxed_in": "r²SCAN", "starting_structure": "a calculated one from the Materials Project"}, "values": {"host_band_gap_eV": 2.34, "stable_charges": [0, -1], "further_charges_may_be_stable": true, "transition_levels": [{"charges": "0/-1", "above_valence_band_eV": 0.75, "below_conduction_band_eV": 1.59}]}, "ground_state": {"method": "r²SCAN", "program": "our DFT code", "energy_above_hull_meV_per_atom": 54, "magnetic_order": "none"}, "notes_on_the_results": {"notes": ["Charges from +1 to −1 were calculated, in a supercell of 84 atoms whose images lie 10.1 Å apart. There, at one mean-value k-point, away from Γ, VASP relaxed seven defect structures with PBEsol, and then, with r²SCAN, the best at each charge that the defect held. A relaxation stops, often at its first step in the second functional, once it is predicted to gain under 4 meV more in the first or 8 meV in the second, and that gain is counted. One that runs out of steps may have up to 50 meV left. The size correction (after Kumagai and Oba) uses a static permittivity of 10.8 to 12.5 by axis. Of two sites it is on the one that is lowest at a charge of −1, by 0.01 eV in PBEsol. Its other charges were started only there, and on another site its levels may differ.", "VASP then ran HSE06 on three of the defect's structures and on the perfect cell, with the atoms held. Those are the states that were stable in r²SCAN or might become so, and the hybrid hasn't tested any other charge. The valence-band top is the perfect cell's highest level, moved by r²SCAN's step from its k-point to the true top, and the gap of 2.3 eV is HSE06's by our DFT code. These values leave out spin–orbit coupling, which narrows the ground state's gap by 0.05 eV.", "As the Fermi level rises through the gap, the defect's charge goes from 0 to −1. (0/−1) lies 0.75 eV above the valence-band top and 1.59 eV below the conduction-band bottom. No positive state was found to be stable in the gap (but no starting structure put a second hole into the first one's distortion).", "Counting from the valence-band top, the study from r²SCAN's energies, in the same gap, has (0/−1) at 0.60 eV. That study's energy at a charge of 0 isn't plain r²SCAN's, whose self-interaction tends to spread a carrier. The trapped hole's energy is taken from its orbital, as calculated in the same structure without that carrier.", "At a charge of −1, it has 4 O at 1.80 to 2.13 Å, where W had 4 O at 1.74 to 2.02 Å. At a charge of 0, with one unpaired electron and 61% of the atoms' spin on two Cu, it has 4 O at 1.81 to 2.10 Å, where W had 4 O at 1.74 to 2.02 Å.", "With self-interaction taken out, the study in r²SCAN traps a hole 0.60 eV from the valence-band top, at a charge of 0. Methods can differ by half an eV or more on such a carrier, even on one structure.", "The remaining notes are on the crystal's structure and ground state.", "Learned potentials relaxed some other structures of this formula and put them higher, and DFT didn't calculate them, so one may still be lower."]}, "run_times": {"this_property": ["Our DFT code, r²SCAN single point (28 atoms, 36 k-points): 11 s on 16 vCPUs (AMD EPYC).", "Our DFT code, HSE06 single point with band energies (28 atoms, 48 k-points, bands at 4 k-points): 4.4 min on 32 vCPUs (AMD EPYC).", "Our DFT code, r²SCAN single point with band energies (28 atoms, 60 k-points, bands at 4 k-points): 11 s on 16 vCPUs (AMD EPYC).", "Our DFT code, r²SCAN DFPT Γ-point phonons, permittivity and Born charges with their ground state (28 atoms, 72 k-points, further k-points of its own for the field's response): 3.0 min on 16 vCPUs (AMD EPYC).", "pydefect, finite-size charge corrections, 15 runs: 2 to 3 s each on 4 vCPUs (AMD EPYC), summing to 40 s.", "Its runs, timed or not, include those on the perfect crystal, and the semilocal search for the defect's structures."]}}